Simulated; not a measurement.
{"formula": "LaMgSb2", "space_group": "P4/nmm", "property": "electric field gradients and quadrupole couplings", "method": {"name": "r²SCAN+rVV10", "program": "dft", "known_error": "In our tests on 74 crystals, none a known magnet or with a U, 83 quadrupole couplings lay typically 10% from the measured ones, but small ones can be far off, and in four salts with nearly degenerate d orbitals Fe's Mössbauer splittings were mostly 1.6 to 3 times too large."}, "notes": ["The gradients are for atoms at rest. Vzz is the tensor's principal value of largest size. A coupling is the size of eQVzz/h, for the isotope's tabulated quadrupole moment Q (Stone, IAEA, INDC(NDS)-0833, 2021). A site's number counts its element's sites in the structure's order.", "Spin–orbit coupling is left out, which can move the gradients at and beside Sb. In our tests it moved some heavy elements' by next to nothing, and Bi's in Bi₂Se₃ by over half.", "The gradients are those of the magnetic state, whose order, uneven filling of the orbitals or slight distortion can give a site a gradient or an asymmetry that the structure's symmetry forbids. Where it makes a site's atoms differ, the largest is given. An NQR line leaves out the hyperfine field of that order, which would split it.", "The remaining notes are on the crystal's structure and ground state.", "r²SCAN+rVV10 can give a metal moments that are too large, or that the real one lacks, and can choose the wrong order."], "caution": "Some of these results are doubtful; see the notes after them.", "values": {"sites": {"La": {"Vzz_1e21_V_per_m2": -1.01, "asymmetry": 0.0, "isotope": "139La", "quadrupole_coupling_size_MHz": 5.05, "highest_NQR_line_MHz": 1.08}, "Mg": {"Vzz_1e21_V_per_m2": -0.19, "asymmetry": 0.0, "isotope": "25Mg", "quadrupole_coupling_size_MHz": 0.901, "highest_NQR_line_MHz": 0.27}, "Sb1": {"Vzz_1e21_V_per_m2": -35.7, "asymmetry": 0.0, "Vzz_axis": "along c", "isotope": "121Sb", "quadrupole_coupling_size_MHz": 469, "highest_NQR_line_MHz": 141}, "Sb2": {"Vzz_1e21_V_per_m2": 5.8, "asymmetry": 0.0, "Vzz_axis": "along c", "isotope": "121Sb", "quadrupole_coupling_size_MHz": 76.1, "highest_NQR_line_MHz": 22.8}}}, "structure": {"origin_choice": 2, "cell": {"a": 4.457, "c": 11.234}, "sites": [["La", "2c", 0.25, 0.25, 0.2827], ["Mg", "2a", 0.75, 0.25, 0], ["Sb", "2b", 0.75, 0.25, 0.5], ["Sb", "2c", 0.25, 0.25, 0.8323]], "relaxed_in": "r²SCAN+rVV10", "starting_structure": "a calculated one from the Alexandria database"}, "ground_state": {"method": "r²SCAN+rVV10", "program": "dft", "energy_above_hull_meV_per_atom": 62, "magnetic_order": "ferromagnetic", "kind_of_order_is_decided_in_this_method": false}, "notes_on_the_results": {"notes": ["By Löwdin's projections, Sb1's p orbital along the axis of Vzz holds 1.36 electrons, and the two across it 1.02 each on average; Sb2's p orbital along the axis of Vzz holds 1.44 electrons, and the two across it 1.44 each on average. These counts move charge from anions to cations, so they compare only between sites with like neighbours, and to about 0.03 electron. In our tests such counts followed large changes of a gradient, but not always those of about 10%.", "At La and Mg, a coarser mesh of k-points may change the gradient by up to a quarter, or by 0.04 × 10²¹ V/m² where it is small."]}, "run_times": {"this_property": ["r²SCAN+rVV10 single point with electric field gradients, 2 runs (8 atoms, spin-polarised): 45 s (784 k-points) and 66 s (1,690 k-points) on 16 vCPUs (AMD EPYC).", "r²SCAN+rVV10 single point (8 atoms, 384 k-points, spin-polarised): 37 s on 16 vCPUs (AMD EPYC).", "Together these used 39 vCPU-minutes."]}}